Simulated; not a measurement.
{"formula": "Mg3Bi", "space_group": "Pm-3m", "property": "electric field gradients and quadrupole couplings", "method": {"name": "r²SCAN", "program": "dft", "known_error": "In our tests on 74 crystals, 83 quadrupole couplings of various elements lay typically 10% from the measured ones, and within 25% four times in five, though small ones can be far off."}, "notes": ["The gradients are for atoms at rest. Vzz is the tensor's principal value of largest size. A coupling is the size of eQVzz/h, for the isotope's tabulated quadrupole moment Q (Stone, IAEA, INDC(NDS)-0833, 2021).", "Spin–orbit coupling is left out, which can move the gradients at and beside Bi. In our tests it moved some heavy elements' by next to nothing, and Bi's in Bi₂Se₃ by over half."], "caution": "The crystal's structure or ground state is in some doubt; see the notes after the results.", "values": {"sites": {"Mg": {"Vzz_1e21_V_per_m2": -0.67, "asymmetry": 0.0, "Vzz_axis": "along ⟨100⟩", "isotope": "25Mg", "quadrupole_coupling_size_MHz": 3.22, "highest_NQR_line_MHz": 0.966}, "Bi": {"Vzz_1e21_V_per_m2": 0.0}}}, "structure": {"cell": {"a": 4.578}, "sites": [["Mg", "3c", 0, 0.5, 0.5], ["Bi", "1a", 0, 0, 0]], "relaxed_in": "r²SCAN", "starting_structure": "a calculated one from the Materials Project"}, "ground_state": {"method": "r²SCAN", "program": "dft", "energy_above_hull_meV_per_atom": 94, "magnetic_order": "none"}, "notes_on_the_results": {"notes": ["Among the atoms of Mg, Vzz lies along 3 different directions.", "The remaining notes are on the crystal's structure and ground state.", "Learned potentials relaxed some other structures of this formula and put them higher, and DFT didn't calculate them, so one may still be lower."]}, "run_times": {"this_property": ["r²SCAN single point with electric field gradients, 2 runs (4 atoms): 9 s (4,394 k-points) and 13 s (9,826 k-points) on 4 vCPUs (AMD EPYC)."]}}